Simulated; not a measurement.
{"material": "amorphous SiO₂/largely crystalline HfO₂ with an oxide layer of 75% Ag and 25% C", "family": "dipole layers between amorphous silica and largely crystalline hafnia", "design": {"dopant": "C", "codopant": "Ag", "share": 75}, "added_cations_1e14_per_cm2": {"Ag": 5.44, "C": 1.81}, "method": "Learned potentials made this structure. NEP89 quenched the two films, and PET-MAD relaxed them, and then, with every mass set to 25 u, melted the middle of the stack at 5000 K, held it at 3200 K for 4.5 ps, cooled it to 1400 K in 9 ps and then to 100 K, and relaxed it. r²SCAN at 500 eV (PAW, Γ point, dipole correction) then relaxed it for up to 12 steps, towards 0.12 eV/Å. Atoms tagged 0 stayed where the potentials put them, and those tagged 2 moved as one body. The undoped stacks' and crystalline oxides' values were calculated beforehand in the DFT code, with the same PAW files. A threshold shift is the vacuum step of a blank, which is the same stack with a layer of HfO₂, less this stack's. In trials with C alone, no chain of bonds joined the silica to the hafnia in 12 of 16 cells. The shift of such a cell is that of two separate faces with the oxide between them, and not of a bonded gate stack. About half of the carbon was free CO₂.", "check_against_measurements": "This method missed its check: for six elements, differences between mean shifts were 0.32 V off, where 0.25 was allowed and predicting no change gives 0.44. That supports a large change's direction, and not its size. The other quantities are unchecked. No measured shift was compared for Ag. No measured shift was compared for C.", "limits": "There is no silicon channel, gate metal or fixed charge, and the layer was put at the interface by hand. The potentials have no explicit long-range electrostatics. PET-MAD's energies favour large dipoles more than r²SCAN's do, so it probably exaggerates differences between layers. The slab's free faces can set its gap. The melt's height is fixed by an assumed volume for each oxide, which the added thickness mostly repeats.", "note": "This is one small glass. Its step scatters from glass to glass by 0.6 to 1.2 V, depending on the layer, so only the mean of many is a prediction. A state's shares are as the DFT code divides it among the atoms, and another division would give other shares.", "zero_of_the_shifts": "The blank only adds HfO₂ to HfO₂, which should shift nothing, yet its vacuum step lies 0.26 ± 0.05 V from that of the stack with no layer, for an unknown cause. So the zero of these shifts is unsure by about that much, and those from the blank were mostly more negative than the measured ones.", "threshold_shift_of_all_cells_V": {"mean": -0.906, "standard_error": 0.093, "cells": 125, "mean_from_the_stack_with_no_layer": -0.631}, "r2SCAN": {"vacuum_step_hafnia_less_silica_eV": -1.551, "slab_gap_eV": 1.743, "highest_filled_state_shares": {"Si": 0.01, "O": 0.53, "Hf": 0.03, "Ag": 0.43, "C": 0.0}, "lowest_empty_state_shares": {"Si": 0.01, "O": 0.33, "Hf": 0.04, "Ag": 0.62, "C": 0.01}, "threshold_shift_V": -0.47, "largest_force_left_eV_per_angstrom": 0.106, "dopants": {"Ag": {"effective_coordination_number": 2.57, "oxygen_bond_angstrom": 2.282, "share_of_its_oxygens_on_Si": 0.18, "share_of_its_oxygens_on_Hf": 0.64}, "C": {"effective_coordination_number": 2.44, "oxygen_bond_angstrom": 1.218, "share_of_its_oxygens_on_Si": 0.2, "share_of_its_oxygens_on_Hf": 0.2}}, "Si_O_Si_bridges": 46, "oxygens_on_one_Si": 4, "O_O_bonds": 0}, "structure_from_the_learned_potentials": {"cell_angstrom": [10.5, 10.5, 29.0], "elements": "Si O O Si O O Si O O O O O O O O O O O Si Si O Si O O O O Si Si O O Si O O Si Si O Si O Si Si O O O O Si Si O O O O O O O Si Si O O O Si Si Si O O Si O O O Si O O O Si O Hf Hf O Hf O O O Hf O O Hf O O O O O O Hf Hf Hf O O O O Hf O Hf Hf O O Hf Hf O O Hf O Hf Hf O Hf O Hf O Hf O O O O O Hf O O Hf O O O Hf O O O O O O O O O O O Hf O Hf O O Ag O Ag Ag C Ag Ag O O Ag O C O", "tags": "110110010111001001101111011001000100010100000111100100100011011010001010111222122112212221121211222211121221122221121111221122121121211221221112111111111111111", "positions_angstrom": [[4.232, 9.959, 11.502], [3.241, 6.662, 9.796], [6.627, 9.704, 5.422], [9.521, 2.148, 12.029], [7.555, 6.649, 12.25], [6.718, 4.893, 7.616], [4.509, 2.993, 8.329], [5.899, 2.898, 9.161], [7.6, 8.615, 7.714], [0.245, 1.052, 12.272], [5.179, 6.014, 11.622], [7.123, 10.092, 9.948], [5.556, 5.339, 5.278], [1.045, 4.351, 5.939], [4.145, 9.812, 9.888], [8.348, 3.036, 8.279], [1.243, 9.675, 5.553], [7.248, 4.883, 10.189], [1.88, 6.291, 10.647], [0.204, 8.68, 6.329], [4.27, 8.461, 12.087], [7.21, 0.006, 11.531], [2.847, 0.2, 11.955], [0.848, 7.442, 10.245], [4.457, 6.346, 7.398], [8.102, 1.358, 11.749], [4.043, 6.9, 12.379], [7.862, 9.688, 6.498], [9.864, 2.401, 6.242], [1.291, 4.804, 10.359], [4.021, 10.445, 8.438], [7.293, 3.114, 5.831], [2.915, 6.08, 5.305], [0.868, 3.288, 9.918], [3.371, 5.82, 8.461], [4.822, 3.277, 6.749], [7.117, 3.914, 8.859], [9.937, 3.007, 10.682], [1.555, 5.878, 6.195], [6.677, 6.225, 10.967], [3.652, 4.265, 8.878], [3.831, 10.454, 5.318], [1.917, 5.953, 7.776], [3.85, 1.557, 8.528], [6.113, 4.17, 6.277], [1.466, 0.698, 11.243], [6.701, 7.448, 9.892], [9.497, 7.41, 13.69], [5.619, 0.207, 11.943], [1.891, 1.73, 6.171], [5.171, 9.845, 7.457], [1.832, 2.106, 10.496], [8.015, 0.734, 6.987], [0.844, 2.901, 6.675], [8.057, 7.918, 13.217], [9.223, 9.119, 5.821], [2.683, 10.059, 7.603], [0.941, 3.118, 8.289], [0.201, 8.753, 9.55], [7.62, 8.667, 9.335], [2.395, 0.167, 6.116], [2.522, 6.356, 12.13], [7.95, 9.307, 12.325], [8.362, 2.306, 6.808], [0.886, 10.068, 10.22], [4.749, 7.971, 5.399], [0.517, 7.113, 5.937], [4.431, 6.442, 5.784], [9.14, 8.532, 9.859], [0.293, 8.938, 7.936], [6.059, 2.769, 14.375], [5.069, 9.499, 5.858], [2.888, 0.142, 16.333], [6.105, 1.842, 19.477], [8.772, 0.544, 18.323], [3.73, 9.024, 21.902], [4.848, 7.276, 22.191], [6.213, 0.273, 23.663], [0.218, 7.288, 20.001], [3.729, 5.53, 21.903], [4.845, 0.275, 22.188], [0.214, 8.945, 17.924], [10.268, 0.224, 20.023], [7.511, 9.018, 23.292], [3.73, 2.027, 21.901], [10.343, 1.793, 17.888], [8.981, 5.522, 21.903], [6.257, 2.019, 21.705], [8.655, 0.269, 23.714], [7.01, 8.302, 14.434], [9.402, 7.308, 18.194], [2.262, 9.023, 23.296], [1.024, 5.335, 19.584], [3.406, 3.777, 23.715], [5.246, 7.297, 19.963], [5.392, 3.763, 20.037], [8.655, 3.767, 23.713], [4.845, 3.778, 22.189], [8.66, 7.271, 23.72], [7.508, 2.018, 23.289], [7.32, 8.806, 16.304], [8.45, 0.019, 16.365], [2.21, 3.542, 19.408], [2.26, 2.025, 23.291], [3.809, 0.235, 17.977], [0.964, 3.776, 23.665], [8.982, 9.018, 21.902], [1.259, 9.232, 19.546], [2.785, 5.902, 18.795], [10.099, 7.27, 22.194], [10.095, 3.77, 22.189], [1.011, 9.014, 21.712], [7.51, 5.52, 23.292], [7.659, 2.289, 18.314], [6.321, 9.227, 19.463], [3.412, 7.278, 23.722], [0.856, 2.051, 19.577], [8.607, 7.381, 16.435], [4.476, 2.174, 18.146], [4.9, 0.192, 20.104], [6.258, 9.017, 21.708], [6.218, 7.271, 23.665], [3.623, 3.987, 18.038], [3.114, 8.782, 18.68], [6.214, 3.774, 23.663], [2.26, 5.526, 23.295], [2.22, 0.574, 19.276], [1.007, 2.019, 21.707], [8.037, 6.134, 19.158], [4.085, 7.188, 17.906], [6.258, 5.521, 21.707], [7.489, 0.359, 19.96], [1.008, 5.519, 21.709], [0.025, 5.608, 17.867], [8.118, 8.953, 18.53], [3.406, 0.277, 23.713], [8.98, 2.018, 21.899], [10.262, 3.773, 20.103], [0.968, 7.27, 23.67], [0.964, 0.275, 23.664], [2.373, 8.053, 14.341], [6.266, 5.573, 19.593], [5.834, 8.074, 17.537], [10.096, 0.27, 22.19], [3.37, 7.08, 16.068], [5.892, 0.006, 17.875], [0.77, 4.883, 15.741], [5.173, 5.365, 17.884], [1.523, 1.888, 16.202], [1.078, 9.294, 15.795], [3.25, 7.334, 14.797], [9.17, 1.538, 14.985], [8.935, 3.979, 17.574], [4.17, 6.727, 14.043], [9.404, 3.054, 13.378], [9.524, 5.275, 13.576], [7.385, 4.302, 15.505], [6.722, 3.538, 14.933], [2.599, 3.882, 16.445]]}, "structure_after_r2SCAN": {"cell_angstrom": [10.5, 10.5, 29.0], "elements": "Si O O Si O O Si O O O O O O O O O O O Si Si O Si O O O O Si Si O O Si O O Si Si O Si O Si Si O O O O Si Si O O O O O O O Si Si O O O Si Si Si O O Si O O O Si O O O Si O Hf Hf O Hf O O O Hf O O Hf O O O O O O Hf Hf Hf O O O O Hf O Hf Hf O O Hf Hf O O Hf O Hf Hf O Hf O Hf O Hf O O O O O Hf O O Hf O O O Hf O O O O O O O O O O O Hf O Hf O O Ag O Ag Ag C Ag Ag O O Ag O C O", "tags": "110110010111001001101111011001000100010100000111100100100011011010001010111222122112212221121211222211121221122221121111221122121121211221221112111111111111111", "positions_angstrom": [[4.25, 9.89, 11.496], [3.21, 6.658, 9.794], [6.627, 9.704, 5.422], [9.545, 2.063, 12.025], [7.53, 6.56, 12.22], [6.718, 4.893, 7.616], [4.509, 2.993, 8.329], [5.894, 2.909, 9.165], [7.6, 8.615, 7.714], [0.273, 0.976, 12.269], [5.169, 5.919, 11.473], [7.125, 10.072, 9.939], [5.556, 5.339, 5.278], [1.045, 4.351, 5.939], [4.151, 9.802, 9.88], [8.348, 3.036, 8.279], [1.243, 9.675, 5.553], [7.31, 4.858, 10.174], [1.854, 6.237, 10.638], [0.204, 8.68, 6.329], [4.29, 8.37, 12.022], [7.22, -0.061, 11.532], [2.866, 0.13, 11.964], [0.813, 7.373, 10.221], [4.457, 6.346, 7.398], [8.121, 1.282, 11.774], [4.069, 6.802, 12.278], [7.862, 9.688, 6.498], [9.864, 2.401, 6.242], [1.28, 4.744, 10.367], [4.021, 10.445, 8.438], [7.293, 3.114, 5.831], [2.915, 6.08, 5.305], [0.873, 3.226, 9.918], [3.371, 5.82, 8.461], [4.822, 3.277, 6.749], [7.117, 3.914, 8.859], [9.945, 2.914, 10.672], [1.555, 5.878, 6.195], [6.685, 6.182, 10.914], [3.652, 4.265, 8.878], [3.831, 10.454, 5.318], [1.917, 5.953, 7.776], [3.85, 1.557, 8.528], [6.113, 4.17, 6.277], [1.492, 0.631, 11.237], [6.713, 7.421, 9.866], [9.616, 7.315, 13.462], [5.636, 0.121, 11.962], [1.891, 1.73, 6.171], [5.171, 9.845, 7.457], [1.844, 2.039, 10.481], [8.015, 0.734, 6.987], [0.844, 2.901, 6.675], [8.138, 7.809, 13.118], [9.223, 9.119, 5.821], [2.683, 10.059, 7.603], [0.941, 3.118, 8.289], [0.2, 8.711, 9.545], [7.623, 8.65, 9.328], [2.395, 0.167, 6.116], [2.527, 6.284, 12.106], [7.968, 9.218, 12.273], [8.362, 2.306, 6.808], [0.916, 10.001, 10.22], [4.749, 7.971, 5.399], [0.517, 7.113, 5.937], [4.431, 6.442, 5.784], [9.141, 8.508, 9.849], [0.293, 8.938, 7.936], [6.114, 2.694, 14.311], [5.069, 9.499, 5.858], [3.27, -0.083, 16.142], [6.512, 1.503, 19.284], [9.195, 0.181, 18.186], [4.147, 8.657, 21.711], [5.265, 6.908, 22.0], [6.63, -0.094, 23.472], [0.599, 6.927, 19.801], [4.146, 5.162, 21.711], [5.262, -0.093, 21.997], [0.572, 8.626, 17.761], [10.673, -0.131, 19.85], [7.928, 8.651, 23.1], [4.147, 1.659, 21.709], [10.761, 1.442, 17.715], [9.398, 5.154, 21.711], [6.674, 1.651, 21.513], [9.072, -0.099, 23.522], [7.153, 8.139, 14.386], [9.766, 6.958, 17.96], [2.68, 8.656, 23.104], [1.392, 4.981, 19.377], [3.823, 3.409, 23.523], [5.62, 6.924, 19.808], [5.786, 3.406, 19.851], [9.072, 3.4, 23.521], [5.262, 3.41, 21.997], [9.077, 6.903, 23.528], [7.925, 1.651, 23.098], [7.624, 8.567, 16.222], [8.837, -0.27, 16.228], [2.584, 3.184, 19.156], [2.677, 1.658, 23.099], [4.202, -0.103, 17.769], [1.381, 3.408, 23.473], [9.399, 8.651, 21.711], [1.651, 8.874, 19.355], [3.176, 5.536, 18.647], [10.516, 6.903, 22.003], [10.512, 3.403, 21.998], [1.428, 8.646, 21.52], [7.927, 5.152, 23.1], [8.065, 1.94, 18.136], [6.704, 8.858, 19.304], [3.829, 6.91, 23.53], [1.273, 1.695, 19.396], [8.922, 7.11, 16.243], [4.878, 1.822, 17.958], [5.31, -0.164, 19.895], [6.676, 8.649, 21.516], [6.635, 6.903, 23.474], [4.007, 3.633, 17.822], [3.493, 8.442, 18.496], [6.631, 3.406, 23.472], [2.677, 5.158, 23.103], [2.617, 0.22, 19.068], [1.424, 1.651, 21.515], [8.415, 5.782, 18.948], [4.445, 6.831, 17.757], [6.675, 5.153, 21.515], [7.874, 0.012, 19.773], [1.425, 5.152, 21.518], [0.412, 5.265, 17.648], [8.51, 8.602, 18.388], [3.823, -0.091, 23.522], [9.396, 1.65, 21.708], [10.662, 3.41, 19.914], [1.386, 6.902, 23.478], [1.381, -0.092, 23.473], [2.571, 7.873, 14.317], [6.652, 5.22, 19.396], [6.21, 7.688, 17.451], [10.513, -0.098, 21.998], [3.618, 6.812, 15.968], [6.296, -0.4, 17.638], [1.086, 4.459, 15.471], [5.542, 5.013, 17.704], [1.859, 1.629, 15.898], [1.313, 9.254, 15.652], [3.454, 7.13, 14.722], [9.396, 1.443, 14.985], [9.394, 3.565, 17.292], [4.326, 6.542, 13.908], [9.46, 2.975, 13.37], [9.635, 5.183, 13.532], [7.463, 4.255, 15.382], [6.786, 3.475, 14.838], [2.986, 3.594, 16.233]]}, "run_times": ["melt and quench of 2 cells with the learned potential PET-MAD, 64 runs (159 atoms): 2,135 to 7,452 s each on 4 vCPUs (AMD EPYC, Intel Xeon).", "r²SCAN relaxation, 126 runs (159 atoms): 114 to 886 s each on 16 vCPUs (AMD EPYC, Intel Xeon).", "HSE06 single point, 4 runs (159 atoms): 567 to 666 s each on 16 vCPUs (AMD EPYC, Intel Xeon)."]}